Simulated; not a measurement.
{"formula": "Sr2Pd4ZnIn3", "space_group": "P-4m2", "property": "electric field gradients and quadrupole couplings", "method": {"name": "r²SCAN", "program": "our DFT code", "known_error": "In our tests on 74 crystals, 83 quadrupole couplings of various elements lay typically 10% from the measured ones, and within 25% four times in five, though small ones can be far off."}, "notes": ["The gradients are for atoms at rest. Vzz is the tensor's principal value of largest size. A coupling is the size of eQVzz/h, for the isotope's tabulated quadrupole moment Q (Stone, IAEA, INDC(NDS)-0833, 2021). A site's number counts its element's sites in the structure's order.", "Spin–orbit coupling is left out, which can move the gradients at and beside In. In our tests it moved some heavy elements' by next to nothing, and Bi's in Bi₂Se₃ by over half."], "caution": "Some of these results are doubtful; see the notes after them.", "structure": {"cell": {"a": 4.737, "c": 10.124}, "sites": [["Sr", "2g", 0, 0.5, 0.2439], ["Pd", "1a", 0, 0, 0], ["Pd", "1b", 0.5, 0.5, 0], ["Pd", "2g", 0, 0.5, 0.6138], ["Zn", "1c", 0.5, 0.5, 0.5], ["In", "1d", 0, 0, 0.5], ["In", "2g", 0, 0.5, 0.8756]], "relaxed_in": "r²SCAN", "starting_structure": "a calculated one from the Alexandria database"}, "values": {"sites": {"Sr": {"Vzz_1e21_V_per_m2": -1.11, "asymmetry": 0.77, "isotope": "87Sr", "quadrupole_coupling_size_MHz": 8.19, "highest_NQR_line_MHz": 1.3}, "Pd1": {"Vzz_1e21_V_per_m2": 6.74, "asymmetry": 0.0, "isotope": "105Pd", "quadrupole_coupling_size_MHz": 108, "highest_NQR_line_MHz": 32.3}, "Pd2": {"Vzz_1e21_V_per_m2": 6.84, "asymmetry": 0.0, "isotope": "105Pd", "quadrupole_coupling_size_MHz": 109, "highest_NQR_line_MHz": 32.8}, "Pd3": {"Vzz_1e21_V_per_m2": -2.02, "asymmetry": 0.77, "isotope": "105Pd", "quadrupole_coupling_size_MHz": 32.3, "highest_NQR_line_MHz": 8.86}, "Zn": {"Vzz_1e21_V_per_m2": 4.42, "asymmetry": 0.0, "isotope": "67Zn", "quadrupole_coupling_size_MHz": 13.0, "highest_NQR_line_MHz": 3.91}, "In1": {"Vzz_1e21_V_per_m2": 7.03, "asymmetry": 0.0, "Vzz_axis": "along c", "isotope": "115In", "quadrupole_coupling_size_MHz": 131, "highest_NQR_line_MHz": 21.9}, "In2": {"Vzz_1e21_V_per_m2": -4.01, "asymmetry": 0.01, "Vzz_axis": "along c (towards a neighbouring Pd)", "isotope": "115In", "quadrupole_coupling_size_MHz": 74.8, "highest_NQR_line_MHz": 12.5}}}, "ground_state": {"method": "r²SCAN", "program": "our DFT code", "energy_above_hull_meV_per_atom": 54, "magnetic_order": "none"}, "notes_on_the_results": {"notes": ["By Löwdin's projections, In1's p orbital along the axis of Vzz holds 0.70 electrons, and the two across it 0.82 each on average; In2's p orbital along the axis of Vzz holds 0.76 electrons, and the two across it 0.71 each on average. These counts move charge from anions to cations, so they compare only between sites with like neighbours, and to about 0.03 electron. In our tests an imbalance of under 0.2 electron followed the gradient poorly.", "The gradient at Pd1, Pd2 and Pd3 is what is left of large parts that cancel. In our repeats of gradients over 0.3 × 10²¹ V/m² that passed our other checks, our DFT code's and VASP's sizes differed by over a quarter at 3 of 36 sites of Pd and 12 of 55 of Pt.", "At Sr, Pd1, Pd2, Pd3 and Zn, a coarser mesh of k-points may change the gradient by up to a quarter, or by 0.04 × 10²¹ V/m² where it is small."]}, "run_times": {"this_property": ["Our DFT code, r²SCAN single point with electric field gradients (10 atoms, 1,728 k-points): 33 s on 16 vCPUs (AMD EPYC).", "Our DFT code, r²SCAN single point with electric field gradients (10 atoms, 800 k-points): 56 s on 4 vCPUs (AMD EPYC).", "Our DFT code, r²SCAN single point (10 atoms, 384 k-points): 45 s on 4 vCPUs (AMD EPYC).", "Together these used 16 vCPU-minutes."]}}